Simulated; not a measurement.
{"formula": "Ba4Zr3TiO12", "space_group": "P4/mmm", "property": "Seebeck coefficient against doping and temperature", "of": {"carriers": "holes"}, "method": {"name": "Boltzmann equation at a constant relaxation time, on r²SCAN's bands with spin–orbit coupling", "program": "The DFT code and BoltzTraP2 26.3.1", "known_error": "In our only tests with gaps over 1 eV in r²SCAN, on three oxides and TiCoSb, whose gaps reach 2.2 eV, it fell short of all 14 measured coefficients, typically by a third. Our checks add no k-points between the lines that a note describes, so a value can occasionally be off by several times what they show, above all where many bands cross near an edge, as in a supercell."}, "notes": ["Each mass is that of one parabolic band with as many holes and the same conductivity or Seebeck coefficient.", "The values without an axis are for grains of all orientations side by side.", "While one sign of carrier conducts, the coefficient depends on how the relaxation time changes with energy, and not on its length. The second set of values has scattering in proportion to the density of states, which in doped crystals missed measurements by more, nearly always falling short, and sometimes had the wrong sign.", "Doping only moves the Fermi level in the static crystal's bands, which is crude at 10²¹ per cm³. Phonon drag and polarons are left out, and whether the crystal can be so doped or so heated isn't calculated.", "The remaining notes are on the crystal's structure and ground state.", "The gap in r²SCAN is typically 20 to 30% too narrow, by our tests."], "caution": "Some of these results are doubtful; see the notes after them.", "values": {"net_doping_per_cm3": [1e+18, 1e+19, 1e+20, 1e+21], "seebeck_coefficient_microvolt_per_K": {"300 K": [742, 544, 346, 153], "600 K": [808, 609, 411, 214], "900 K": [848, 649, 451, 254]}, "seebeck_coefficient_with_scattering_by_density_of_states_microvolt_per_K": {"300 K": [734, 536, 340, 162], "600 K": [803, 605, 407, 209], "900 K": [830, 632, 434, 234]}, "seebeck_coefficient_by_axis_microvolt_per_K": {"a": {"300 K": [758, 559, 361, 166], "600 K": [815, 617, 418, 220], "900 K": [848, 650, 452, 253]}, "c": {"300 K": [676, 477, 278, 68], "600 K": [742, 544, 346, 158], "900 K": [840, 641, 445, 266]}}, "conductivity_over_relaxation_time_1e18_per_ohm_m_s": {"300 K": [0.009, 0.09, 0.89, 8.2], "600 K": [0.0081, 0.081, 0.81, 7.9], "900 K": [0.0078, 0.078, 0.77, 7.6]}, "conductivity_over_relaxation_time_by_axis_1e18_per_ohm_m_s": {"a": {"300 K": [0.011, 0.11, 1.1, 11], "600 K": [0.011, 0.11, 1.1, 11], "900 K": [0.011, 0.11, 1.1, 11]}, "c": {"300 K": [0.0052, 0.052, 0.5, 3.2], "600 K": [0.0026, 0.026, 0.25, 2.0], "900 K": [0.0021, 0.021, 0.2, 1.9]}}, "fermi_level_below_the_valence_band_top_eV": {"300 K": [-0.17, -0.11, -0.05, 0.03], "600 K": [-0.38, -0.26, -0.14, -0.01], "900 K": [-0.6, -0.42, -0.25, -0.05]}, "conductivity_mass_in_electron_masses": {"300 K": [3.1, 3.1, 3.2, 3.4], "600 K": [3.5, 3.5, 3.5, 3.6], "900 K": [3.6, 3.6, 3.6, 3.7]}, "seebeck_mass_in_electron_masses": {"300 K": [6.9, 6.8, 6.8, 6.3], "600 K": [5.7, 5.7, 5.7, 5.4], "900 K": [5.2, 5.2, 5.2, 5.0]}, "highest_power_factor_over_relaxation_time_1e10_W_per_m_K2_s": {"300 K": 20, "600 K": 36, "900 K": 49}, "doping_at_that_power_factor_per_cm3": {"300 K": 8e+20, "600 K": 1e+21, "900 K": 1e+21}, "seebeck_coefficient_at_that_power_factor_microvolt_per_K": {"300 K": 175, "600 K": 214, "900 K": 254}, "gap_of_these_bands_eV": 2.23}, "structure": {"cell": {"a": 4.165, "c": 16.566}, "sites": [["Ba", "2g", 0, 0, 0.1278], ["Ba", "2g", 0, 0, 0.3831], ["Zr", "1c", 0.5, 0.5, 0], ["Zr", "2h", 0.5, 0.5, 0.2546], ["Ti", "1d", 0.5, 0.5, 0.5], ["O", "2e", 0, 0.5, 0.5], ["O", "2f", 0, 0.5, 0], ["O", "2h", 0.5, 0.5, 0.1276], ["O", "2h", 0.5, 0.5, 0.3836], ["O", "4i", 0, 0.5, 0.2544]], "relaxed_in": "r²SCAN", "starting_structure": "a calculated one from the Materials Project"}, "ground_state": {"method": "r²SCAN", "program": "dft", "energy_above_hull_meV_per_atom": 12, "magnetic_order": "none"}, "notes_on_the_results": {"notes": ["The bands have a gap of 2.23 eV, against a gap of 2.24 eV without spin–orbit coupling.", "The sums count the calculated bands' states within 1.2 eV of the band edges, with BoltzTraP2's limit on the Fermi function's argument (fd._FD_XMAX) set to 60. For the second set, our script finds the mean squared velocity at each energy in bins of 0.005 meV, on up to eight randomly shifted k-meshes.", "BoltzTraP2 interpolated the bands from 154 k-points that symmetry leaves distinct, and misses further points near the edges by about 2 meV. The crystal's lattice planes lie up to 16.6 Å apart, so each k-point near a band edge was put on a line of 12 across the zone, at right angles to those planes. As a check, the sums were repeated with lines of half as many, and with a Fourier series that is smoother from one line to the next, each time with other random shifts. That changes the given tables of Seebeck coefficients and conductivities by 4% or less, with a coefficient's size taken as at least 86 μV/K and at most 500.", "The highest power factor is sought among the dopings of 10¹⁷ to 10²¹ per cm³ that give the coefficient the carriers' own sign, and leave the Fermi level within 0.5 eV of the gap. At 600 and 900 K it is still rising at one of those limits."]}, "run_times": {"this_property": ["r²SCAN+SOC single point with band energies, 3 runs (20 atoms, 32 k-points): from 24 s (bands at 30 k-points) to 1.8 min (bands at 109 k-points) on 16 vCPUs, summing to 2.9 min.", "BoltzTraP2, band interpolation and Boltzmann transport, 3 runs (20 atoms, 18 bands): from 19 s to 30 s (both of those: 154 irreducible k-points) on 4 vCPUs (AMD EPYC), summing to 75 s.", "Together these used 51 vCPU-minutes."]}}